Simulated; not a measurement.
{"formula": "Cs3YSc2Se6", "space_group": "C2/m", "property": "relaxed structure and formation energy", "method": {"name": "r²SCAN+rVV10", "program": "dft"}, "notes": ["A learned potential took the relaxation's first steps, and DFT finished it. No distortion of lower symmetry was looked for, except any that an order of spins or orbitals brings, so the crystal may be unstable against one.", "The hull is built from a list of measured and predicted phases of these elements, in the same method. Most of those were relaxed by a learned potential and then loosely by DFT, which in a few left the potential's cell as it was.", "In our tests the cohesive energies of 22 transition metals missed by 0.4 eV per atom on average, and a compound carries its elements' errors in proportion.", "A label such as Cs1 counts that element's sites, in the structure's order.", "The formation energy is relative to bcc Cs, hcp Y (ferromagnetic in r²SCAN+rVV10, unlike the real metal; the moments lower that metal by about 40 meV per Y atom), hcp Sc (ferromagnetic in r²SCAN+rVV10, unlike the real metal; the moments lower that metal by about 40 meV per Sc atom) and trigonal Se.", "Our list of phases has no other structure of this formula, so none was compared.", "The gap in r²SCAN+rVV10 is typically 20 to 30% too narrow, by our tests."], "values": {"formation_energy_eV_per_atom": -1.919, "energy_above_hull_meV_per_atom": 8, "cohesive_energy_eV_per_atom": 4.53, "band_gap_eV": 1.78, "gap_is_direct": false, "least_direct_gap_eV": 2.28, "density_g_per_cm3": 4.88, "volume_Å3_per_atom": 29.8, "magnetic_order": "none", "dimensions_of_bonding": 3, "is_polar": false, "nearest_neighbours_Å": {"Sc–Se": 2.75, "Y–Se": 2.86, "Cs–Se": 3.49}, "neighbours": {"Cs1": "6 Se (2 at 3.49 and 4 at 3.56 Å)", "Cs2": "6 Se (2 at 3.50, 2 at 3.55 and 2 at 3.56 Å)", "Y": "6 Se (2 at 2.86 and 4 at 2.87 Å) [YSe₆ octahedron, angles 85 to 95°]", "Sc": "6 Se (2 at 2.75 and 4 at 2.76 Å) [ScSe₆ octahedron, angles 84 to 93°]", "Se1": "2 Sc at 2.75 Å, 1 Y at 2.86 Å and 3 Cs (1 at 3.49 and 2 at 3.55 Å)", "Se2": "2 Sc at 2.76 Å, 1 Y at 2.87 Å and 3 Cs (1 at 3.50 and 2 at 3.56 Å)"}, "lowest_mixture_of_other_formulas": [{"formula": "CsScSe2", "space_group": "P6_3/mmc", "share_of_atoms": 0.667, "formation_energy_eV_per_atom": -1.867, "structure_is_from": "Alexandria"}, {"formula": "CsYSe2", "space_group": "R-3m", "share_of_atoms": 0.333, "formation_energy_eV_per_atom": -2.045, "structure_is_by_analogy": true}], "energy_above_that_mixture_meV_per_atom": 8}, "structure": {"cell": {"a": 7.071, "b": 12.244, "c": 8.593, "beta": 105.94}, "sites": [["Cs", "2a", 0, 0, 0], ["Cs", "4g", 0, 0.3363, 0], ["Y", "2d", 0, 0.5, 0.5], ["Sc", "4h", 0, 0.1669, 0.5], ["Se", "4i", 0.2146, 0, 0.68], ["Se", "8j", 0.2332, 0.3272, 0.6814]], "relaxed_in": "r²SCAN+rVV10", "before_relaxation": {"source": "a calculated one from the Alexandria database", "space_group": "C2/m", "cell": {"a": 7.171, "b": 12.419, "c": 8.647, "beta": 106.06}, "sites": [["Cs", "2a", 0, 0, 0], ["Cs", "4g", 0, 0.3359, 0], ["Y", "2d", 0, 0.5, 0.5], ["Sc", "4h", 0, 0.1668, 0.5], ["Se", "4i", 0.2142, 0, 0.6791], ["Se", "8j", 0.2328, 0.3272, 0.6802]]}}, "notes_on_the_results": {"notes": ["Through its 6 Se, Y shares edges with 6 Sc. Through its 6 Se, Sc shares edges with 3 Y and 3 Sc. That count leaves out Cs.", "No moments survive from a start with parallel spins.", "The band gap is indirect, from Γ to the zone-boundary point k = (0, 1, 0). The least direct gap lies at a point near k = (0.5, 0.28, −0.47). Here k is in the reciprocal axes of the conventional cell."], "on_the_method": {"known_error": "On compounds with a large volume per atom in our tests, it missed measured formation enthalpies by 0.06 eV per atom and volumes by 1.7% on average. Its competing phases and elements may have used any of our builds. Put on one zero, their energies agreed within 0.13 meV per atom in nine of ten, but about one magnetic run in fifty ended in another state."}}, "run_times": {"relaxation_and_ground_state": ["The learned potential PET-MAD, first guess at the structure, which DFT may not use (12 atoms): 13 s on 4 vCPUs (AMD EPYC).", "r²SCAN+rVV10 single point (12 atoms, 30 k-points, spin-polarised): 29 s on 4 vCPUs (Intel Xeon).", "r²SCAN+rVV10 single point (12 atoms, 108 k-points): 9 s on 16 vCPUs (AMD EPYC).", "r²SCAN+rVV10 relaxation (12 atoms, 30 k-points, 5 steps): 7 s on 16 vCPUs (Intel Xeon).", "r²SCAN+rVV10 single point with band energies, 2 runs (12 atoms, 24 k-points): 7 s (bands at 77 k-points) and 9 s (bands at 52 k-points) on 16 vCPUs (AMD EPYC).", "r²SCAN+rVV10 single point with band energies (12 atoms, 24 k-points, bands at 17 k-points): 12 s on 4 vCPUs (AMD EPYC).", "Together these used 12 vCPU-minutes."]}}